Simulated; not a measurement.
{"formula": "Ba2MgWO6", "space_group": "Fm-3m", "property": "the electronic and static permittivities, Born charges and optical vibrations at Γ", "method": {"name": "the dielectric response, starting from the crystal as relaxed in LDA", "program": "our DFT code", "run_in": "LDA", "as_run": ["Our DFT code calculated the response to a field and the vibrations at Γ by perturbation theory in LDA, for the relaxed crystal."], "by_quantity": ["birefringence: LDA, of the electrons alone, at long wavelengths; in size", "refractive index: LDA, of the electrons alone, at long wavelengths"], "in_general": "Perturbation theory gives the electronic permittivity and, except in most magnets, the Born charges. Where it can't take the ground state's functional, another stands in. Harmonic vibrations give the ions' part. Against measurements, r²SCAN's electronic permittivity was typically 5% off (HSE06's 2%), at worst 31% high or 66% low, and the top frequency 3%. Across 120 crystals, r²SCAN's static permittivity was typically 4% off below 20, and 21% above. Our DFT code gives the electrons' response and force constants. A repeat uses VASP. Our own scripts take slopes where runs give only forces or Berry phases, impose symmetry and sum rules, find the modes, and apply Gonze and Lee's formulas."}, "notes": ["Our DFT code calculated the response to a field and the vibrations at Γ by perturbation theory in LDA, for the relaxed crystal."], "structure": {"cell": {"a": 7.987}, "sites": [["Ba", "8c", 0.25, 0.25, 0.25], ["Mg", "4a", 0, 0, 0], ["W", "4b", 0.5, 0.5, 0.5], ["O", "24e", 0.2601, 0, 0]], "relaxed_in": "LDA", "starting_structure": "a measured one from the Crystallography Open Database"}, "values": {"electronic_permittivity": 4.64, "static_permittivity": 20.7, "refractive_index": 2.154, "birefringence": 0, "lowest_optical_vibration_at_Γ_in_cm⁻¹": 123, "highest_vibration_at_Γ_without_the_longitudinal_shift_in_cm⁻¹": 825, "highest_vibration_at_Γ_with_the_longitudinal_shift_in_cm⁻¹": 825}, "notes_on_the_results": {"notes": ["Electronic permittivity ε∞, with the ions held: 4.64. Well below the gap and above the vibrations, the mean gives a refractive index of 2.154.", "Born charges in e, as means over directions: Ba +2.84, Mg +2.86, W +6.54, O −2.51 (principal values −3.63, −1.95 and −1.95).", "Static permittivity, with the ions free and the cell held: 20.7. Of the 16.1 that the ions add to the mean, 8.74 comes from the vibration at 297 cm⁻¹ (kinetic energy 66% O, 21% W and 13% Mg) and 6.23 from that at 138 cm⁻¹ (52% Ba, 29% W and 18% O). The polar vibrations' mean frequency, weighted by what each adds and taken over inverse squares, is 193 cm⁻¹.", "Optical vibrations at Γ, without the longitudinal shift, in cm⁻¹: 123 (×3), 129 (×3), 138* (×3), 260 (×3), 297* (×3), 338* (×3), 430 (×3), 590 (×2), 616* (×3), 825. Those marked * are infrared-active. The lowest one's kinetic energy is 100% Ba, and the highest one's 100% O. With the field that a long polar wave brings, the polar vibrations reach 722 cm⁻¹ at most, so the highest frequency is still the 825 of one that isn't polar."]}, "run_times": {"this_calculation": ["Our DFT code, LDA DFPT Γ-point phonons, permittivity and Born charges with their ground state (10 atoms, 5×5×5 k-mesh, 6×6×6 k-mesh for the field's response in a reduced basis): 88 s on 4 vCPUs (AMD EPYC)."]}}